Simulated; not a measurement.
{"formula": "K2Ge(IO3)6", "space_group": "R-3", "property": "point defect", "of": {"defect": "O vacancy", "site": ["O", "18f", 0.0641, 0.5362, 0.1205]}, "method": {"name": "HSE06 supercell at one k-point, with the atoms held where r²SCAN left them after a search in PBEsol, and corrected for its size", "program": "VASP 6.6.1, with our DFT code for the band gap and the permittivities, and pydefect 0.10.1 for the correction", "known_error": "Seven anion vacancies' levels were 0.5 eV from measured ones on average."}, "notes": ["The remaining notes are on the crystal's structure and ground state.", "The gap in r²SCAN is typically 20 to 30% too narrow, by our tests."], "caution": "Some of these results are doubtful; see the notes after them.", "values": {"host_band_gap_eV": 4.53, "stable_charges": [2, 0], "further_charges_may_be_stable": true, "transition_levels": [{"charges": "+2/0", "above_valence_band_eV": 1.73, "below_conduction_band_eV": 2.8}]}, "structure": {"cell": {"a": 11.167, "c": 11.394}, "sites": [["K", "6c", 0, 0, 0.3244], ["Ge", "3a", 0, 0, 0], ["I", "18f", 0.0208, 0.4104, 0.7742], ["O", "18f", 0.0532, 0.5716, 0.3611], ["O", "18f", 0.0641, 0.5362, 0.1205], ["O", "18f", 0.0794, 0.1556, 0.1013]], "relaxed_in": "r²SCAN", "starting_structure": "a measured one from the Crystallography Open Database"}, "ground_state": {"method": "r²SCAN", "program": "our DFT code", "energy_above_hull_meV_per_atom": 0, "magnetic_order": "none"}, "notes_on_the_results": {"notes": ["Charges from +2 to 0 were calculated, in a supercell of 54 atoms whose images lie 10.0 Å apart. There, at one mean-value k-point, away from Γ, VASP relaxed seven defect structures with PBEsol, and then, with r²SCAN, the best at each charge that the defect held. A relaxation stops, often at its first step in the second functional, once it is predicted to gain under 4 meV more in the first or 8 meV in the second, and that gain is counted. One that runs out of steps may have up to 50 meV left. The size correction (after Kumagai and Oba) uses a static permittivity of 11.4 to 13.1 by axis. Of three sites it is on the one that is lowest at a charge of +2, by 0.24 and 0.43 eV in PBEsol. Its other charges were started only there, and on another site its levels may differ.", "VASP then ran HSE06 on three of the defect's structures and on the perfect cell, with the atoms held. Those are the states that were stable in r²SCAN or might become so, and the hybrid hasn't tested any other charge. The valence-band top is the perfect cell's highest level, moved by r²SCAN's step from its k-point to the true top, and the gap of 4.5 eV is HSE06's by our DFT code. These values leave out spin–orbit coupling, which narrows the ground state's gap by 0.05 eV.", "As the Fermi level rises through the gap, the defect's charge goes from +2 to 0. (+2/0) lies 1.73 eV above the valence-band top and 2.80 eV below the conduction-band bottom. It takes more than one electron at once (negative U), and there the charge +1 lies 0.23 eV higher. No negative state was found to be stable in the gap.", "Counting from the valence-band top, the study from r²SCAN's energies, in the same gap, has (+2/0) at 1.75 eV.", "At a charge of +2, its nearest I (at first 1.81 Å away) moves about 0.4 Å outwards. At a charge of 0, its nearest I (at first 1.81 Å away) moves by under 0.05 Å on average.", "At a charge of +2, HSE06 leaves a force of 0.9 eV/Å, net of any in the perfect cell, on an atom, so that state might gain up to some tenths of an eV by relaxing.", "No run was made at a negative charge, since the search stops where PBEsol shows no level of the defect's own for more electrons, so such a state isn't ruled out.", "HSE06 often makes so wide a gap too narrow, by a few tenths of an eV or, in the widest, by over 2 eV, so levels may lie further from one edge or both than is given, and one just inside the true gap may be missed."]}, "run_times": {"this_property": ["Our DFT code, HSE06 single point with band energies (27 atoms, 3×3×3 k-mesh, bands at 2 k-points): 2.0 min on 16 vCPUs (Intel Xeon).", "Our DFT code, r²SCAN single point with band energies (27 atoms, 54 k-points, bands at 4 k-points): 11 s on 16 vCPUs (Intel Xeon).", "Our DFT code, r²SCAN DFPT Γ-point phonons, permittivity and Born charges with their ground state (27 atoms, 3×3×3 k-mesh, further k-points of its own for the field's response): 81 s on 16 vCPUs (Intel Xeon).", "pydefect, finite-size charge corrections, 10 runs: 1 to 3 s each on 4 vCPUs, summing to 21 s.", "Its runs, timed or not, include those on the perfect crystal, and the semilocal search for the defect's structures."]}}